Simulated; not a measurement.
{"formula": "Pb3(B3O7)(NO3)", "space_group": "Pnma", "property": "the band gap in the modified Becke–Johnson potential, a semilocal stand-in for a hybrid", "method": {"name": "the mBJ potential, starting from the crystal as relaxed in r²SCAN", "program": "VASP 6.6.1", "run_in": "mBJ", "in_general": "Tran and Blaha's potential (2009) is made for gaps. It is self-consistent on the ground state's structure and magnetic order, without spin–orbit coupling. In our tests against measured gaps, it erred by 0.2 eV without bias for 29 common s–p semiconductors, where r²SCAN was 0.55 too low. mBJ averaged 0.7 too low for wide-gap insulators, 0.4 for empty d shells and 1.3 for copper(I). Open d shells can be far off. VASP gives the potential and its levels, and our own scripts find the band edges.", "caveats": ["The authors of mBJ fitted its two parameters to the measured band gaps of 23 solids, and this crystal may have been among them."]}, "structure": {"cell": {"a": 10.392, "b": 7.987, "c": 11.162}, "sites": [["Pb", "4c", 0.2248, 0.25, 0.0387], ["Pb", "8d", 0.0802, 0.5206, 0.768], ["B", "4c", 0.1581, 0.25, 0.3046], ["B", "8d", 0.1243, 0.0982, 0.4969], ["N", "4c", 0.3863, 0.25, 0.5866], ["O", "4c", 0.0512, 0.25, 0.218], ["O", "4c", 0.1055, 0.25, 0.5559], ["O", "4c", 0.2801, 0.25, 0.2377], ["O", "4c", 0.3712, 0.25, 0.6977], ["O", "8d", 0.1038, 0.6137, 0.0308], ["O", "8d", 0.1216, 0.5448, 0.5628], ["O", "8d", 0.1519, 0.0958, 0.3772]], "relaxed_in": "r²SCAN", "starting_structure": "a measured one from the Crystallography Open Database"}, "values": {"band_gap_in_mBJ_in_eV": 4.25, "excess_of_the_least_direct_gap_over_the_band_gap_in_mBJ_in_eV": 0}, "notes_on_the_results": {"notes": ["Band gap in mBJ, by VASP, on the structure that r²SCAN gave: 4.25 eV, direct, at Γ.", "The potential's strength c, which follows from the cell's mean of |∇ρ|/ρ, is 1.41. Becke and Johnson's own potential has c = 1.", "Band gap in r²SCAN itself, by our DFT code in the ground state: 3.52 eV, indirect, from Γ to the zone-boundary point k = (0.5, 0, 0.5). Here k is in the reciprocal axes of the conventional cell."]}, "run_times": {"this_calculation": ["VASP, mBJ ground state and band-edge search (68 atoms, 12 k-points): 91 min on 16 vCPUs (Intel Xeon)."]}}